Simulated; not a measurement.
{"formula": "Ca2CoNi3Ge4", "space_group": "P-4m2", "property": "orbital make-up of the electronic states", "method": {"name": "r²SCAN, with Löwdin's projections of the states", "program": "our DFT code", "known_error": "In our tests on 61 crystals, our DFT code and VASP agreed within 0.05 eV on a centre and 1 point on a share nine times in ten, but another choice of orbitals often changes a share by 10 to 60% of itself, and typically moves a centre by 0.1 eV, or by 0.3 for an early metal's d and 0.7 for a metal's p."}, "notes": ["Our DFT code projects the states on free atoms' orbitals, made orthogonal by Löwdin's method, and our own script averages over energy, so counts and shares are approximate.", "A shell's centre is the mean energy of the middle 80% of its filled states, over all its element's atoms, and its marks are the means around their 10% and 90% points. Its count includes its share of the bonds, so a formally empty shell has one too.", "Energies are from the Fermi level, and states are counted down to −12 eV, or −17 for Ge 4s and Ge 4p. A shell may have gaps between its marks, so its centre is a mean and needn't be a level. Weight in a distant band can pull a mark far out, and the centre too.", "Densities of states are of both spins, and are converged to about 5%, except beside narrow peaks and in dips. Those at the Fermi level are averaged over about 0.1 eV, so beside a steep edge they take in its tail.", "The rest of the states lies in shells that aren't named, such as most elements' outer s, or in no orbital, as between the atoms. Most metals' empty p shells aren't projected on, so their neighbours' counts and shares take in part of that weight.", "The empty d shell of Ca is projected on for the shares, and not for the counts.", "The d shell of Ca is wide enough to take in part of the neighbours' states, so its weight at the Fermi level can be too high.", "The remaining notes are on the crystal's structure and ground state.", "r²SCAN puts the magnetic metals Cr, Fe and Co too low in energy beside many of their compounds, so one that has been made can seem unstable, most of all where that element is among its competing phases.", "r²SCAN can give a metal moments that are too large, or that the real one lacks, and can choose the wrong order."], "structure": {"cell": {"a": 4.061, "c": 9.764}, "sites": [["Ca", "2g", 0, 0.5, 0.2488], ["Co", "1a", 0, 0, 0], ["Ni", "1b", 0.5, 0.5, 0], ["Ni", "2g", 0, 0.5, 0.6278], ["Ge", "1c", 0.5, 0.5, 0.5], ["Ge", "1d", 0, 0, 0.5], ["Ge", "2g", 0, 0.5, 0.8744]], "relaxed_in": "r²SCAN", "starting_structure": "a calculated one from the Alexandria database"}, "values": {"filled_shells": {"Co 3d": {"electrons_per_atom": 7.9, "centre_eV": -2.03, "lower_mark_eV": -3.7, "upper_mark_eV": -0.7}, "Ni 3d": {"electrons_per_atom": 8.9, "centre_eV": -2.07, "lower_mark_eV": -3.5, "upper_mark_eV": -1.0}, "Ge 4s": {"electrons_per_atom": 1.5, "centre_eV": -8.97, "lower_mark_eV": -11.0, "upper_mark_eV": -4.2}, "Ge 4p": {"electrons_per_atom": 3.3, "centre_eV": -3.31, "lower_mark_eV": -6.2, "upper_mark_eV": -0.7}}, "states_at_the_fermi_level_per_eV_per_atom": 0.44, "mean_states_per_eV_per_atom_in_ranges_from_the_fermi_level": {"−1.5 to 0 eV": 0.81, "−0.3 to 0 eV": 0.49, "0 to 0.3 eV": 0.44, "0 to 1.5 eV": 0.44}, "shares_at_the_fermi_level_percent": {"Ge 4p": 32, "Ni 3d": 30, "Co 3d": 15, "Ca 3d": 14, "Ge 4s": 3, "the rest": 7}, "states_at_the_fermi_level_per_eV_per_atom_of_its_element": {"Ca 3d": 0.3, "Co 3d": 0.65, "Ni 3d": 0.43, "Ge 4s": 0.029, "Ge 4p": 0.34}}, "ground_state": {"method": "r²SCAN", "program": "our DFT code", "energy_above_hull_meV_per_atom": 29, "magnetic_order": "antiferromagnetic"}, "notes_on_the_results": {"notes": ["Within 1.5 eV of the Fermi level the density of states, per eV and atom and averaged over about 0.1 eV, is highest (1.27) at the lower end of that range. Within 1.5 eV of the Fermi level it is lowest (0.32) at the upper end of that range.", "The remaining notes are on the crystal's structure and ground state.", "The crystal lies 29 meV per atom above another structure of this formula, one from our own calculations in space group P-4m2 too but with its atoms arranged differently."]}, "run_times": {"this_property": ["Our DFT code, r²SCAN single point with density of states, 2 runs (20 atoms, 7×7×7 k-mesh, 12×12×12 k-mesh for the density of states, spin-polarised): 5.2 to 6.3 min each on 16 vCPUs (AMD EPYC).", "Of these, the runs added for the analysis of the shells (methods run: r²SCAN) used 84 vCPU-minutes.", "Of these, the runs added for the analysis of the Fermi level (methods run: r²SCAN) used 1.7 vCPU-hours.", "A calculation may also rest on runs that weren't added for it."]}}